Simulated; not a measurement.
{"formula": "Ga2Al2As2O9", "space_group": "Pbam", "property": "point defect", "of": {"defect": "Si on Ga's site"}, "method": {"name": "r²SCAN supercell at one k-point, searched from several starting structures in PBEsol, corrected for its size, and set against HSE06's band edges", "program": "VASP 6.6.1, with our DFT code for the band edges and the permittivity, and pydefect 0.10.1 for the correction"}, "notes": ["Charges from +1 to −1 were calculated, in a supercell of 60 atoms whose images lie 9.6 Å apart. There, at one mean-value k-point, away from Γ, VASP relaxed eleven defect structures with PBEsol, and then, with r²SCAN, the best at each charge that the defect held. A relaxation stops, often at its first step in the second functional, once it is predicted to gain under 4 meV more in the first or 8 meV in the second, and that gain is counted. One that runs out of steps may have up to 50 meV left. The size correction (after Kumagai and Oba) uses a static permittivity of 10.0 to 11.3 by axis.", "The remaining notes are on the crystal's structure and ground state.", "The gap in r²SCAN is typically 20 to 30% too narrow, by our tests."], "caution": "Some of these results are doubtful; see the notes after them.", "structure": {"cell": {"a": 7.787, "b": 7.935, "c": 5.645}, "sites": [["Ga", "4g", 0.1559, 0.3376, 0], ["Al", "4e", 0, 0, 0.245], ["As", "4h", 0.1892, 0.6851, 0.5], ["O", "2c", 0, 0.5, 0], ["O", "4g", 0.1177, 0.8988, 0], ["O", "4h", 0.1354, 0.9082, 0.5], ["O", "8i", 0.1501, 0.1942, 0.2664]], "relaxed_in": "r²SCAN", "starting_structure": "a guess, made by putting other elements into another crystal's structure, and relaxing or resizing it with learned potentials"}, "values": {"host_band_gap_eV": 5.0, "stable_charges": [1, 0, -1], "transition_levels": [{"charges": "+1/0", "above_valence_band_eV": 3.33, "below_conduction_band_eV": 1.67, "kind": "electron localised at the defect"}, {"charges": "0/-1", "above_valence_band_eV": null, "below_conduction_band_eV": null}], "formation_energy_with_fermi_level_at_valence_band_top_eV": {"+1": -1.89, "0": 1.44, "-1": 5.79}, "formation_energy_with_fermi_level_in_mid_gap_eV": 0.61, "growth_for_these_energies": {"favours_the_defect": "most", "chemical_potentials_from_elements_at_0_K_eV": {"Si": -4.82, "Ga": -2.06}, "in_equilibrium_with": ["elemental As", "solid AlAsO₃ from Alexandria", "solid SiO₂ from the Materials Project", "solid Al₂SiO₅ from the Materials Project"]}, "unpaired_electrons": {"+1": 0, "0": 1, "-1": 0}, "capture_of_a_carrier": {"charge_before": 0, "captures": "hole", "zero_phonon_line_eV": 3.33, "relaxation_energy_eV": 1.7, "mean_phonon_energy_meV": 47, "huang_rhys_factor": 36.3, "classical_barrier_to_nonradiative_capture_eV": 0.39, "emission_peak_if_radiative_eV": 1.63, "emission_width_at_300_K_eV": 0.78}}, "ground_state": {"method": "r²SCAN", "program": "our DFT code", "energy_above_hull_meV_per_atom": 0, "magnetic_order": "none"}, "notes_on_the_results": {"notes": ["Aligned by the mean electrostatic potential, HSE06's valence-band top lies 0.58 eV below r²SCAN's, and its conduction-band bottom 0.35 eV above r²SCAN's, whose gap is 4.07 eV with the supercell's settings. Unless it is said below, a deep level stays put while those edges move, so its depth changes by that edge's shift.", "At the level (+1/0) the electron is localised on a single As (one with 3 O neighbours). Its energy is taken from the orbital that it fills, in the distorted cell with that orbital empty, since r²SCAN would spread it out, and moves with the conduction-band bottom from r²SCAN to HSE06. The level (0/−1) isn't settled, since if the localised electron comes out too deep, it comes out too near the conduction band. The crossing (+1/−1) doesn't depend on that, and lies 3.84 eV above the valence-band top.", "At a charge of +1, it has 4 O at 1.61 to 1.69 Å, where Ga had 4 O at 1.77 to 1.89 Å. At a charge of −1, it has 4 O at 1.59 to 1.71 Å, where Ga had 4 O at 1.77 to 1.89 Å, and one O atom has moved 0.7 Å off its site. At a charge of 0 the defect has the localised electron. 59% of its orbital is on one As, with 18% in all on two O nearby. The As's 3 bonds to O, of 1.81 to 1.93 Å, lengthen by between 0.03 and 0.65 Å. The As moves 0.42 Å relative to those neighbours. A bond breaks between one As and one O, which part from 1.93 to 2.57 Å.", "At a charge of 0 the defect can capture a hole from the valence-band top, which frees 3.33 eV. The atoms then move, by 4.3 amu^½ Å in mass-weighted distance, and give 1.70 eV to phonons, so the emission peaks at 1.63 eV. Of that relaxation, 0.37 eV is the correction for the cell's size, mostly for the ions' polarisation beyond it. The motion and its forces are only those within the cell. By the forces that set off that motion, the phonons' mean energy is 47 meV, and so the Huang–Rhys factor is 36. That makes the band 0.66 eV wide at half its height in the cold, and 0.78 eV at 300 K. The two states' parabolas cross 0.39 eV up, which is the classical barrier to capture without light. Any error in HSE06's gap passes into these energies. Stiff modes rule the phonons' mean energy, so the Huang–Rhys factor is a lower bound. The hole is taken from its band's edge, though by this method it first traps itself in this crystal, by 0.68 eV, which would lower the zero-phonon line by as much. In our tests in GaN, this method's emission peaks were 0.15 to 0.9 eV too low.", "By this method an electron also traps itself in the perfect crystal, by 0.58 eV, so no more than the rest of its depth binds it to the defect.", "These numbers aren't settled, and are only for information. Counted from the valence-band top, the runs put the level (0/−1) at 4.34 eV.", "O₂ is taken as no richer than at 1000 K and 1 bar, and all else is at 0 K. With the Fermi level less than 1.89 eV above the valence-band top its energy is below zero, so it would form until it had pushed the Fermi level back.", "Only the nearest neighbours are listed, so longer bonds may be left out. HSE06 often makes so wide a gap too narrow, by a few tenths of an eV or, in the widest, by over 2 eV, so levels may lie further from one edge or both than is given, and one just inside the true gap may be missed. The edges' error also passes into the formation energies of charged states, and of those with a shallow or localised carrier."], "on_the_method": {"known_error": "Twenty donors' levels were 0.15 eV from measured ones on average, but the seven deeper than 0.1 eV were 0.4 off and the worst 1.4; formation energies were 0.5 eV off for Schottky and Frenkel pairs, nearly all in halides, and a like calculation of neutral oxygen vacancies was 0.8 eV off."}}, "run_times": {"this_property": ["Our DFT code, r²SCAN single point (30 atoms, 24 k-points): 20 s on 4 vCPUs (Intel Xeon).", "Our DFT code, HSE06 single point with band energies (30 atoms, 16 k-points, bands at 2 k-points): 2.4 min on 16 vCPUs (Intel Xeon).", "Our DFT code, r²SCAN single point with band energies (30 atoms, 54 k-points, bands at 4 k-points): 34 s on 4 vCPUs (Intel Xeon).", "Our DFT code, r²SCAN DFPT Γ-point phonons, permittivity and Born charges with their ground state (30 atoms, 24 k-points, further k-points of its own for the field's response): 80 s on 16 vCPUs (Intel Xeon).", "pydefect, finite-size charge corrections, 16 runs: 2 to 3 s each on 4 vCPUs, summing to 37 s.", "Its runs, timed or not, include those on the perfect crystal, and any on an element, but not those behind its hull of competing phases."]}}